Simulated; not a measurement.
{"formula": "Cs3NaOs2O8", "space_group": "P-3m1", "property": "magnetic ordering temperature, exchange couplings and magnons", "method": {"name": "r²SCAN fit to collinear orders' energies, with a classical Monte Carlo", "program": "The DFT code and UppASD 6.0.2", "known_error": "On insulators in our tests, it came within a quarter of the measured ordering temperature for 8 of 17, and was mostly too high."}, "notes": ["These values belong to the calculated collinear order, which may well not be the real one, and another order would have others.", "The couplings are from the energies of collinear orders, with the relaxed crystal held. 13 runs were made, in cells of up to 28 atoms. The k-meshes have 18 to 36 points.", "The model leaves out anisotropy, which can hold a collinear order against a small gain.", "The Curie–Weiss temperature is much rougher than an ordering temperature, and can have the wrong sign where couplings compete.", "A coupling's neighbours are the number of such pairs that an atom of its first site has, on average.", "With the same couplings, quantum spins S would have mean-field and Curie–Weiss temperatures (S + 1)/S times as large as these classical ones.", "The values leave out spin–orbit coupling.", "The remaining notes are on the crystal's structure and ground state.", "With spin–orbit coupling a gap in r²SCAN is usually too narrow, so it needn't be nearer the real one than the gap without.", "The magnetic orders were compared without spin–orbit coupling, which is strong on Os, and can change which is lowest.", "r²SCAN can choose the wrong magnetic order, or give one to a crystal that really has none."], "caution": "Some of these results are doubtful; see the notes after them.", "structure": {"cell": {"a": 6.291, "c": 8.303}, "sites": [["Cs", "1a", 0, 0, 0], ["Cs", "2d", "1/3", "2/3", 0.3386], ["Na", "1b", 0, 0, 0.5], ["Os", "2d", "1/3", "2/3", 0.7731], ["O", "2d", "1/3", "2/3", 0.9858], ["O", "6i", 0.1807, 0.8193, 0.6883]], "relaxed_in": "r²SCAN", "starting_structure": "a calculated one, made by putting other elements into a structure from the Materials Project or the Crystallography Open Database and relaxing it with the learned potential PET-OMat"}, "values": {"neel_temperature_K": null, "mean_field_temperature_K": null, "curie_weiss_temperature_K": -26, "model_keeps_the_order": false, "magnon_bandwidth_meV": null, "mean_spins_with_what_they_induce_μB": {"Os": 2.0}, "chief_couplings": [{"pair": "Os–Os", "distance_Å": 5.23, "neighbours": 3, "spins": "67% opposed", "J_meV": -0.51}, {"pair": "Os–Os", "distance_Å": 5.81, "neighbours": 3, "spins": "67% opposed", "J_meV": -0.54}, {"pair": "Os–Os", "distance_Å": 6.29, "neighbours": 6, "spins": "67% opposed", "J_meV": -0.56}, {"pair": "Os–Os", "distance_Å": 8.18, "neighbours": 3, "spins": "parallel", "J_meV": -0.01}, {"pair": "Os–Os", "distance_Å": 8.3, "neighbours": 2, "spins": "parallel", "J_meV": -0.08}]}, "ground_state": {"method": "r²SCAN", "program": "dft", "energy_above_hull_meV_per_atom": 38, "magnetic_order": "antiferromagnetic"}, "notes_on_the_results": {"notes": ["They are fitted to E = −Σ J e·e over pairs of unit vectors, so a positive J favours parallel spins. There are 6 couplings, out to 8.6 Å, which take in those of longer bonds. Of the couplings, 1 is too small to tell from none, and taken as none. The fit misses the energies by 0.00 meV per spin, where those energies span 4.3 meV per spin.", "All of one atom's couplings add up to: Os +1.98 meV. In such a sum each counts as positive where it favours this order. In the model, parallel spins lie 4.3 meV per spin above this order, with the structure held.", "Cooled in UppASD, the model ends in a spiral or canted state, 0.01 meV per spin below this order. That gain is 1.1% of the cooled state's energy. In that state the Os–Os pairs at 6.29 Å that are opposed in this order have a mean cosine of 0.00, and the Os–Os pairs at 6.29 Å that are parallel in this order have a mean cosine of −1.00.", "In a classical Monte Carlo (UppASD) the cooled state orders at 2.1 K, against 7.8 K in mean field. Since that state isn't the collinear order that was calculated, neither of its temperatures is given as a value. The order's stiffness depends on distant couplings, which stand in for all longer ones, so the Monte Carlo's figure is rough.", "The remaining notes are on the crystal's structure and ground state.", "Without a U, the gap in r²SCAN of a compound with moments on an open d shell can be several times too narrow."]}, "run_times": {"this_property": ["r²SCAN single point, 11 runs (28 atoms, spin-polarised): from 4 s to 23 s (both of those: 18 k-points) on 16 vCPUs, summing to 2.2 min.", "r²SCAN single point, 2 runs (14 atoms, 36 k-points, spin-polarised): 12 to 19 s each on 4 vCPUs (Intel Xeon).", "UppASD, classical Heisenberg Monte Carlo temperature scan with the model's ground state (4 spins and 34 couplings per cell, supercells of some thousands of spins): 41 s on 16 vCPUs (AMD EPYC).", "Together these used 49 vCPU-minutes."]}}